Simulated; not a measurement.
{"formula": "HoCoO3", "space_group": "Pnma", "property": "relaxed structure and ground state", "method": {"name": "PBE", "program": "our DFT code", "in_general": "The crystal is relaxed with density functional theory in our DFT code, a plane-wave PAW code, using PBE, a GGA functional, with spin. DFT starts from a learned potential's guess (PET-MAD or PET-OMat) where that lies near the starting structure, and from the starting structure too where the guess goes far. A few collinear magnetic orders are tried wherever a moment survives, and the relaxation keeps the starting symmetry unless such an order lowers it. All this is at 0 K, for perfectly ordered crystals, without zero-point energy, spin–orbit coupling, a Hubbard U or long-range dispersion forces.", "caveats": ["Holding 4f in the core can leave false steps in formation energy against La and Lu, which keep it in the valence. We haven't measured them in PBE. A frozen 4f shell overstates the lanthanides' contraction. In our r²SCAN tests against measured cells, insulators' volumes were typically 2% too large with Pr or Nd and 1 to 2% too small with Dy to Tm, against 0.5% too large with Y, La or Lu.", "Our PAW files hold the 4f electrons of Ho in the core, as those of a trivalent ion, so its 4f moments and levels are left out unless a method treats that shell by name."]}, "notes": ["Ho is calculated as trivalent, with its 4f electrons held in the core, so their moment and levels are left out. Its PAW file is pslibrary's, regenerated by Quantum ESPRESSO 7.5's atomic code with an added f projector that was set by agreement with VASP.", "Holding 4f in the core can leave false steps in formation energy against La and Lu, which keep it in the valence. We haven't measured them in PBE. A frozen 4f shell overstates the lanthanides' contraction. In our r²SCAN tests against measured cells, insulators' volumes were typically 2% too large with Pr or Nd and 1 to 2% too small with Dy to Tm, against 0.5% too large with Y, La or Lu."], "values": {"volume_Å3_per_atom": 10.38, "density_g_per_cm3": 8.7, "formation_energy_eV_per_atom": -2.302, "band_gap_eV": 0.38, "least_direct_gap_eV": 0.38, "magnetic_order_without_4f_moments": "none"}, "structure": {"cell": {"a": 5.496, "b": 7.372, "c": 5.123}, "sites": [["Ho", "4c", 0.077, 0.25, 0.4776], ["Co", "4a", 0, 0, 0], ["O", "4c", 0.4695, 0.25, 0.6049], ["O", "8d", 0.1973, 0.5518, 0.6899]], "relaxed_in": "PBE", "starting_structure": "a measured one from the Crystallography Open Database", "before_relaxation": {"space_group": "Pnma", "cell": {"a": 5.416, "b": 7.375, "c": 5.144}, "sites": [["Ho", "4c", 0.068, 0.25, 0.482], ["Co", "4a", 0, 0, 0], ["O", "4c", 0.4747, 0.25, 0.5957], ["O", "8d", 0.1999, 0.5485, 0.6952]]}}, "measured": ["Measured at an unlisted temperature: a = 5.416 Å, b = 7.375 Å and c = 5.144 Å (Alonso et al., Journal of Materials Chemistry 16, 1555, 2006; COD 7221402). The relaxed volume is 1.0% larger. In the measured cell, the relaxed fractional coordinates put every atom within 0.06 Å of its measured place."], "notes_on_the_results": {"notes": ["Relaxed HoCoO₃: space group Pnma, 20 atoms in the primitive cell, 10.38 Å³ per atom, 8.70 g/cm³", "Neighbours: Ho has 8 O at 2.22 to 2.56 Å [1 more O at 3.04 Å]. Co has 6 O (2 at 1.93 and 4 at 1.96 Å) [CoO₆ octahedron]. O1 has 2 Co at 1.93 Å (146° apart) and 2 Ho at 2.22 and 2.25 Å. O2 has 2 Co at 1.96 Å (146° apart) and 3 Ho (1 at 2.27, 1 at 2.42 and 1 at 2.56 Å). The shortest Ho–Co distance is 2.97 Å, Ho–Ho 3.60 Å and Co–Co 3.69 Å.", "Formation energy: −2.302 eV per atom, from hcp Ho (space group P6_3/mmc), ferromagnetic hcp Co (space group P6_3/mmc) and O₂ molecules.", "Magnetism: no moments. No lower state came from starting with parallel or opposed spins. Ho's 4f moment is left out, since its 4f electrons are held in the core.", "Band gap (PBE): 0.38 eV, direct, at Γ."]}, "run_times": {"this_calculation": ["Our DFT code, PBE single point, 11 runs (20 atoms): from 5 s (72 k-points, light settings) to 4.4 min (72 k-points, spin-polarised, light settings) on 4 vCPUs, summing to 11 min.", "Our DFT code, PBE single point (40 atoms, 36 k-points, spin-polarised, light settings): 3.1 min on 16 vCPUs (AMD EPYC).", "Our DFT code, PBE relaxation (20 atoms, 96 k-points, 7 steps): 50 s on 4 vCPUs (AMD EPYC).", "Our DFT code, PBE relaxation, 4 runs (20 atoms, 180 k-points, spin-polarised): from 1.9 min (9 steps) to 3.7 min (10 steps) on 16 vCPUs (AMD EPYC), summing to 11 min.", "Our DFT code, PBE single point with band energies (20 atoms, 96 k-points, bands at 135 k-points): 11 s on 16 vCPUs (AMD EPYC).", "Our DFT code, PBE single point with band energies (20 atoms, 96 k-points, bands at 4 k-points): 8 s on 4 vCPUs (AMD EPYC).", "Together these used 4.7 vCPU-hours."]}}